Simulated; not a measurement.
{"formula": "CsHSeO4", "space_group": "P2_1/c", "property": "electric field gradients and quadrupole couplings", "method": {"name": "r²SCAN", "program": "dft", "known_error": "In our tests on 74 crystals, 83 quadrupole couplings of various elements lay typically 10% from the measured ones, and within 25% four times in five, though small ones can be far off."}, "notes": ["The gradients are for atoms at rest. Vzz is the tensor's principal value of largest size. A coupling is the size of eQVzz/h, for the isotope's tabulated quadrupole moment Q (Stone, IAEA, INDC(NDS)-0833, 2021). A site's number counts its element's sites in the structure's order.", "Our tests had no ²H. Where water or a CH₃, NH₃ or NH₄ group turns, a measured coupling is an average, and can be far smaller.", "The remaining notes are on the crystal's structure and ground state.", "The gap in r²SCAN is typically 20 to 30% too narrow, by our tests."], "caution": "Some of these results are doubtful; see the notes after them.", "structure": {"cell": {"a": 8.008, "b": 8.534, "c": 7.765, "beta": 111.24}, "sites": [["Cs", "4e", 0.2082, 0.1285, 0.2075], ["H", "4e", 0.3915, 0.7065, 0.9656], ["Se", "4e", 0.2548, 0.627, 0.2237], ["O", "4e", 0.1097, 0.734, 0.6396], ["O", "4e", 0.1779, 0.0177, 0.8078], ["O", "4e", 0.3516, 0.5671, 0.0817], ["O", "4e", 0.4358, 0.7097, 0.4003]], "relaxed_in": "r²SCAN", "starting_structure": "a calculated one from the Materials Project"}, "values": {"sites": {"Cs": {"Vzz_1e21_V_per_m2": -2.25, "asymmetry": 0.8, "isotope": "133Cs", "quadrupole_coupling_size_MHz": 0.186, "highest_NQR_line_MHz": 0.037}, "H": {"Vzz_1e21_V_per_m2": 2.4, "asymmetry": 0.17, "isotope": "2H", "quadrupole_coupling_size_MHz": 0.166, "highest_NQR_line_MHz": 0.131}, "Se": {"Vzz_1e21_V_per_m2": 10.7, "asymmetry": 0.33}, "O1": {"Vzz_1e21_V_per_m2": 17.6, "asymmetry": 0.08, "Vzz_axis": "towards a neighbouring Se", "isotope": "17O", "quadrupole_coupling_size_MHz": 10.9, "highest_NQR_line_MHz": 3.26}, "O2": {"Vzz_1e21_V_per_m2": 17.8, "asymmetry": 0.09, "Vzz_axis": "towards a neighbouring Se", "isotope": "17O", "quadrupole_coupling_size_MHz": 11.0, "highest_NQR_line_MHz": 3.3}, "O3": {"Vzz_1e21_V_per_m2": 17.2, "asymmetry": 0.08, "Vzz_axis": "towards a neighbouring Se", "isotope": "17O", "quadrupole_coupling_size_MHz": 10.6, "highest_NQR_line_MHz": 3.19}, "O4": {"Vzz_1e21_V_per_m2": 14.6, "asymmetry": 0.95, "Vzz_axis": "at 53° to the line to its nearest atom, an H", "isotope": "17O", "quadrupole_coupling_size_MHz": 9.05, "highest_NQR_line_MHz": 2.41}}}, "ground_state": {"method": "r²SCAN", "program": "dft", "energy_above_hull_meV_per_atom": 0, "magnetic_order": "none"}, "notes_on_the_results": {"notes": ["By Löwdin's projections, O1's p orbital along the axis of Vzz holds 1.34 electrons, and the two across it 1.78 each on average; O2's p orbital along the axis of Vzz holds 1.34 electrons, and the two across it 1.78 each on average; O3's p orbital along the axis of Vzz holds 1.36 electrons, and the two across it 1.79 each on average. These counts move charge from anions to cations, so they compare only between sites with like neighbours, and to about 0.03 electron. In our tests such counts followed large changes of a gradient, but not always those of about 10%.", "Where the asymmetry is near 1, Vzz's sign and axis say little."]}, "run_times": {"this_property": ["r²SCAN single point with electric field gradients (28 atoms, 72 k-points): 11 s on 16 vCPUs (AMD EPYC).", "r²SCAN single point (28 atoms, 72 k-points): 19 s on 16 vCPUs (AMD EPYC).", "Together these used 8.0 vCPU-minutes."]}}